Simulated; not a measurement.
{"formula": "Mg2AlCr3S8", "space_group": "R-3m", "property": "lattice thermal conductivity", "of": {"temperature_K": 300}, "method": {"name": "the phonons' Boltzmann equation with three-phonon, four-phonon and isotope scattering but none by spins, and wave-like tunnelling between branches, on forces from r²SCAN", "program": "The DFT code, phono3py 4.13 and FourPhonon 1.3, with our own scripts for the force constants", "known_error": "In our test of r²SCAN near 300 K on 44 crystals that are bonded in three dimensions, it lay typically 13% above single crystals' measured values and 50% above polycrystals', and one in ten was off by a factor of 2. None of those was a metal or a magnet, or held hydrogen."}, "notes": ["The conductivity is a mean over directions, for the perfect lattice as it is at 0 K, whether or not that survives to this temperature.", "The force constants were fitted to the forces in 46 randomly displaced supercells, with Born charges found by perturbation theory with PBEsol+U, on the crystal as relaxed in that, with a U of 2.8 eV on Cr.", "The forces are those of the antiferromagnetic state that was calculated, at 0 K. Heat that the spins carry is left out, and so is their scattering of phonons. That scattering would lower the lattice's part, above all where the spins are disordered. In our test at 300 K, MnF₂, MnO and MnTe, and NiO and Fe₂O₃ with a U, came out at 0.7 to 1.4 times their measured conductivities, but Cr₂O₃ at 3.4 times.", "The strongest bonds set the cubic forces' share, which says little of a loosely held atom.", "The carriers' medians are weighted by the heat that each mode carries, and that of the free path needn't be the product of the other two. These medians follow whichever modes still carry the heat, so more scattering can raise them.", "Branches are counted from the lowest at each wavevector.", "The phonons' mesh has 729 wavevectors, and a listed mode's share of the heat is that of all its equivalent wavevectors together. The modes nearest Γ also stand for the longer waves that the mesh misses, so their shares, and those of the lowest frequencies, depend on the mesh.", "Tunnelling between branches is in the conductivity, and is left out of the shares of the heat and of the medians.", "The crystal is taken as perfectly ordered, and any mixing of its elements on one kind of site, as in a solid solution, would usually lower the conductivity, and greatly if their masses differ widely.", "An element's sites are numbered in the order in which the structure lists them.", "The heat capacity and the diffusivity too are the vibrations' alone.", "Wavevectors q are in the reciprocal axes of the conventional cell.", "The remaining notes are on the crystal's structure and ground state.", "r²SCAN can choose the wrong magnetic order, or give one to a crystal that really has none."], "caution": "The crystal's structure or ground state is in some doubt; see the notes after the results.", "structure": {"cell": {"a": 7.209, "c": 17.569}, "sites": [["Mg", "6c", 0, 0, 0.3759], ["Al", "3a", 0, 0, 0], ["Cr", "9d", 0.5, 0, 0.5], ["S", "6c", 0, 0, 0.2377], ["S", "18h", 0.1499, 0.8501, 0.0872]], "relaxed_in": "r²SCAN", "starting_structure": "a calculated one from the Materials Project"}, "values": {"conductivity_W_per_m_K": 18, "conductivity_by_axis_W_per_m_K": {"a": 19, "b": 19, "c": 17}, "isotopically_pure_conductivity_W_per_m_K": 18, "conductivity_in_100_nm_grains_W_per_m_K": 8.2, "conductivity_by_axis_within_one_100_nm_grain_W_per_m_K": {"a": 8.5, "b": 8.5, "c": 7.6}, "frequency_below_which_heat_is_carried_in_100_nm_grains_cm-1": {"50%": 96, "90%": 248}, "percent_of_heat_by_the_lowest_three_branches_in_100_nm_grains": 61, "lattice_thermal_diffusivity_mm2_per_s": 9.5, "isochoric_heat_capacity_MJ_per_m3_K": 1.91, "heat_carriers": {"median_free_path_nm": 140, "median_speed_km_per_s": 3.6, "median_lifetime_ps": 30, "percent_of_heat_capacity_that_carries_half_the_heat": 0.84}, "frequency_below_which_heat_is_carried_cm-1": {"50%": 64, "90%": 176}, "percent_of_heat_by_frequency_cm-1": {"0 to 25": 9, "25 to 50": 28, "50 to 75": 21, "75 to 100": 17, "100 to 125": 5, "125 to 150": 5, "150 to 175": 4, "175 to 200": 3, "200 to 225": 1, "225 to 250": 2, "over 250": 5}, "percent_of_heat_by_branch": {"1": 21, "2": 35, "3": 24, "4": 1, "5": 3, "6": 3, "7 to 42": 13}, "modes_that_carry_the_most_heat": [{"branch": 3, "at": "q = (1/9, 0, 0)", "equivalent_wavevectors": 6, "frequency_cm-1": 41, "speed_km_per_s": 6.9, "lifetime_ps": 130, "percent_of_heat": 7.4}, {"branch": 2, "at": "q = (1/9, 0, 0)", "equivalent_wavevectors": 6, "frequency_cm-1": 22, "speed_km_per_s": 3.8, "lifetime_ps": 260, "percent_of_heat": 4.6}, {"branch": 2, "at": "q = (1/9, 0, 1/3)", "equivalent_wavevectors": 6, "frequency_cm-1": 35, "speed_km_per_s": 4.1, "lifetime_ps": 160, "percent_of_heat": 3.1}, {"branch": 1, "at": "q = (0, 1/9, 1/3)", "equivalent_wavevectors": 6, "frequency_cm-1": 34, "speed_km_per_s": 4.1, "lifetime_ps": 140, "percent_of_heat": 2.8}, {"branch": 2, "at": "q = (0, 1/9, 1/3)", "equivalent_wavevectors": 6, "frequency_cm-1": 34, "speed_km_per_s": 3.8, "lifetime_ps": 140, "percent_of_heat": 2.5}, {"branch": 3, "at": "q = (0, 0, 1/3)", "equivalent_wavevectors": 2, "frequency_cm-1": 45, "speed_km_per_s": 7.0, "lifetime_ps": 95, "percent_of_heat": 2.3}, {"branch": 1, "at": "q = (1/9, 0, 0)", "equivalent_wavevectors": 6, "frequency_cm-1": 19, "speed_km_per_s": 3.4, "lifetime_ps": 160, "percent_of_heat": 2.2}, {"branch": 3, "at": "q = (1/9, 0, 1/3)", "equivalent_wavevectors": 6, "frequency_cm-1": 59, "speed_km_per_s": 6.5, "lifetime_ps": 44, "percent_of_heat": 2.1}], "heat_capacity_weighted_anharmonic_linewidth_percent_of_frequency": 0.57, "cubic_forces_at_classical_thermal_displacements_percent_of_harmonic": 16, "four_phonon_percent_of_heat_carrying_phonons_scattering": 4, "tunnelling_percent_of_conductivity": 2}, "ground_state": {"method": "r²SCAN", "program": "dft", "energy_above_hull_meV_per_atom": 1, "magnetic_order": "antiferromagnetic"}, "notes_on_the_results": {"notes": ["The conductivity would be 4% higher without four-phonon scattering, and 1% lower in the relaxation-time approximation.", "Our own correction for the longest sound waves, which phono3py's mesh samples poorly, gives 13% of the conductivity.", "The grains' walls are taken to scatter every phonon. The conductivity in grains includes 0.27 W/(m K) of tunnelling, which was calculated again with the walls' scattering added to the modes' widths. The values by axis within one grain include tunnelling.", "By the fitted force constants, the lowest optical mode at Γ is 132 cm⁻¹, moving the atoms mostly perpendicular to c, with 55% of its kinetic energy on Cr and 45% on S (45% on S2); and the lowest mode of the waves that double the cell, at q = (0, 0, 3/2), is 69 cm⁻¹, moving the atoms mostly perpendicular to c, with 51% of its kinetic energy on S (32% on S2 and 19% on S1) and 44% on Cr. A mode can be low because its atoms are heavy, so these shares needn't show which atom is held most loosely.", "A separate calculation of its harmonic spectrum, by frozen waves, found no imaginary mode at its own wavevectors.", "The remaining notes are on the crystal's structure and ground state.", "Without a U, the gap in r²SCAN of a compound with moments on an open d shell can be several times too narrow."]}, "run_times": {"this_property": ["Drawing of randomly displaced supercells: 2 s on 4 vCPUs (Intel Xeon).", "r²SCAN single point, 39 runs (spin-polarised): from 20 s (84 atoms, 6 k-points) to 2.2 min (140 atoms, 2×2×2 k-mesh) on 16 vCPUs, summing to 35 min.", "r²SCAN single point, 4 runs (spin-polarised): from 4 s (112 atoms, 6 k-points) to 5 s (84 atoms, 16 k-points) on one H100 GPU, summing to 19 s.", "r²SCAN single point, 7 runs (spin-polarised): from 89 s (84 atoms, 2×2×2 k-mesh) to 5.6 min (140 atoms, 3 k-points) on 4 vCPUs, summing to 20 min.", "PBEsol+U single point, 2 runs (28 atoms, spin-polarised): 9 s (25 k-points) and 17 s (108 k-points) on 4 vCPUs (Intel Xeon 6975P-C).", "PBEsol+U relaxation (28 atoms, 25 k-points, spin-polarised, 5 steps): 18 s on 4 vCPUs (Intel Xeon 6975P-C).", "PBEsol+U single point with band energies, 2 runs (28 atoms, 108 k-points, spin-polarised): 25 s (bands at 24 k-points) and 31 s (bands at 27 k-points) on 16 vCPUs (AMD EPYC).", "PBEsol+U single point with band energies, 2 runs (28 atoms, 108 k-points, bands at 11 k-points, spin-polarised): 49 to 85 s each on 4 vCPUs (Intel Xeon).", "PBEsol+U DFPT permittivity and Born charges with their ground state (28 atoms, 32 k-points, further k-points of its own for the field's response, spin-polarised): 3.4 min on 4 vCPUs (Intel Xeon 6975P-C).", "phono3py and FourPhonon, phonon Boltzmann transport with three-phonon scattering and randomly sampled four-phonon processes, after a fit of force constants to given forces (14 atoms, 729 three-phonon q-points): 5.9 min on 16 vCPUs (AMD EPYC).", "Together these used 13 vCPU-hours and 19 s of an H100."]}}